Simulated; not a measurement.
{"formula": "Ca4Ru6O19", "space_group": "I23", "property": "band gap", "method": {"name": "HSE06, without phonons or spin–orbit coupling", "program": "dft", "known_error": "In our one test on a magnet of a 4d or 5d metal HSE06's gap was about 2 eV wider than the measured one, and in 44 magnetic insulators of 3d metals it missed by 0.7 eV on average."}, "notes": ["Whether the gap is direct is judged in the zone of the magnetic cell, which is twice as large as the crystal's primitive cell and folds its bands.", "The remaining notes are on the crystal's structure and ground state.", "r²SCAN can choose the wrong magnetic order, or give one to a crystal that really has none."], "caution": "Some of these results are doubtful; see the notes after them.", "values": {"band_gap_eV": 1.78, "gap_type": "direct", "least_direct_gap_eV": 1.78}, "structure": {"cell": {"a": 9.072}, "sites": [["Ca", "8c", 0.1437, 0.1437, 0.1437], ["Ru", "12e", 0.165, 0.5, 0], ["O", "2a", 0, 0, 0], ["O", "12d", 0.3622, 0, 0], ["O", "24f", 0.0095, 0.2846, 0.3288]], "relaxed_in": "r²SCAN", "starting_structure": "a calculated one from the Alexandria database"}, "ground_state": {"method": "r²SCAN", "program": "dft", "energy_above_hull_meV_per_atom": 60, "band_gap_eV": 0.6, "magnetic_order": "antiferromagnetic"}, "notes_on_the_results": {"notes": ["HSE06 can hold up moments and open a false gap in a compound of a 4d or 5d metal that is really a metal, as many ruthenates and molybdates are.", "The remaining notes are on the crystal's structure and ground state.", "In its magnetic order, a distortion shifts atoms by up to 0.02 Å, which is averaged out in the structure that is given.", "The ground state leaves out spin–orbit coupling, which is strong on Ru, and can change or remove the moments, and with them the order and any gap."]}, "run_times": {"this_property": ["HSE06 single point with band energies (58 atoms, 2×2×2 k-mesh, bands at 1 k-point, spin-polarised): 94 s on 32 vCPUs (AMD EPYC)."]}}